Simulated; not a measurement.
{"property": "capture of carriers at a defect's level", "host": "wurtzite ZnO", "formula": "ZnO", "space_group": "P6_3mc", "defect": "N on a site of O next to S on a site of O", "symbol": "N_O–S_O", "level": "(+3/+2)", "method": "Every value is calculated by DFT, and not measured, in a plane-wave PAW program. The cell has 140 sites, on r²SCAN's lattice. Each charge's start came from a search of many sites, shapes and spins in r²SCAN and HSE06, on an earlier build. HSE06 relaxed those starts. To find two states that a downhill path joins, one charge's structure is then given the other charge and relaxed. There is no spin–orbit coupling, dispersion term, vibrational entropy or narrowing of the gap by vibrations.", "no_result_in_HSE06": "When the lowest N_O–S_O(+3) was given an electron, a carrier stayed spread over the cell as it relaxed. When the lowest N_O–S_O(+2) was given a hole, it relaxed to a state 0.89 eV above the lowest N_O–S_O(+3). No two localised states with their level in the gap were obtained. So it has no curves, which doesn't show that the real defect lacks this level.", "run_times": ["HSE06 relaxation and search for lower electronic states in the DFT code, 4 runs (140 atoms): 21 to 57 s each on one H100."]}